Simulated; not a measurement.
{"formula": "La4Sn2N", "space_group": "I4/mmm", "property": "orbital make-up of the electronic states", "method": {"name": "r²SCAN, with Löwdin's projections of the states", "program": "our DFT code", "known_error": "In our tests on 61 crystals, our DFT code and VASP agreed within 0.05 eV on a centre and 1 point on a share nine times in ten, but another choice of orbitals often changes a share by 10 to 60% of itself, and typically moves a centre by 0.1 eV, or by 0.3 for an early metal's d and 0.7 for a metal's p."}, "notes": ["Our DFT code projects the states on free atoms' orbitals, made orthogonal by Löwdin's method, and our own script averages over energy, so counts and shares are approximate.", "A shell's centre is the mean energy of the middle 80% of its filled states, over all its element's atoms, and its marks are the means around their 10% and 90% points. Its count includes its share of the bonds, so a formally empty shell has one too.", "What a shell has below the lowest energy that is counted, as in the 2s bands of N, O and F, is left out, so its count can be short.", "Energies are from the Fermi level, and states are counted down to −12 eV, or −17 for Sn 5s. A shell may have gaps between its marks, so its centre is a mean and needn't be a level. Weight in a distant band can pull a mark far out, and the centre too.", "Densities of states are of both spins, and are converged to about 5%, except beside narrow peaks and in dips. Those at the Fermi level are averaged over about 0.1 eV, so beside a steep edge they take in its tail.", "The rest of the states lies in shells that aren't named, such as most elements' outer s, or in no orbital, as between the atoms. Most metals' empty p shells aren't projected on, so their neighbours' counts and shares take in part of that weight.", "The d shell of La is wide enough to take in part of the neighbours' states, so its weight in the filled states and at the Fermi level can be too high.", "The f shell of La is empty in the free atom, so its count is mixed in from other states, and its weight in the filled states and at the Fermi level depends much on the projection.", "These states are calculated without spin–orbit coupling, which would split Sn 5p."], "values": {"filled_shells": {"La 5d": {"electrons_per_atom": 1.8, "centre_eV": -2.12, "lower_mark_eV": -5.4, "upper_mark_eV": -0.5}, "La 4f": {"electrons_per_atom": 0.2, "centre_eV": -1.81, "lower_mark_eV": -3.9, "upper_mark_eV": -0.3}, "Sn 5s": {"electrons_per_atom": 1.4, "centre_eV": -7.05, "lower_mark_eV": -7.4, "upper_mark_eV": -6.5}, "Sn 5p": {"electrons_per_atom": 3.1, "centre_eV": -1.68, "lower_mark_eV": -2.5, "upper_mark_eV": -1.0}, "N 2p": {"electrons_per_atom": 3.9, "centre_eV": -3.17, "lower_mark_eV": -4.0, "upper_mark_eV": -1.9}}, "states_at_the_fermi_level_per_eV_per_atom": 0.67, "mean_states_per_eV_per_atom_in_ranges_from_the_fermi_level": {"−1.5 to 0 eV": 0.54, "−0.3 to 0 eV": 0.43, "0 to 0.3 eV": 1.09, "0 to 1.5 eV": 1.73}, "shares_at_the_fermi_level_percent": {"La 5d": 81, "La 4f": 9, "Sn 5p": 6, "N 2p": 1, "the rest": 3}, "states_at_the_fermi_level_per_eV_per_atom_of_its_element": {"La 5d": 0.95, "La 4f": 0.1, "Sn 5s": 0.006, "Sn 5p": 0.13, "N 2p": 0.049}}, "structure": {"cell": {"a": 4.999, "c": 17.006}, "sites": [["La", "4c", 0, 0.5, 0], ["La", "4e", 0, 0, 0.1659], ["Sn", "4e", 0, 0, 0.3601], ["N", "2a", 0, 0, 0]], "relaxed_in": "r²SCAN", "starting_structure": "a calculated one from the Alexandria database"}, "ground_state": {"method": "r²SCAN", "program": "our DFT code", "energy_above_hull_meV_per_atom": 30, "magnetic_order": "none"}, "notes_on_the_results": {"notes": ["Within 1.5 eV of the Fermi level the density of states, per eV and atom and averaged over about 0.1 eV, is highest (8.92) at the upper end of that range. Within 1.5 eV of the Fermi level it is lowest (0.045) at −0.50 eV."]}, "run_times": {"this_property": ["Our DFT code, r²SCAN single point with density of states (7 atoms, 8×8×8 k-mesh, 14×14×14 k-mesh for the density of states): 24 s on 16 vCPUs (AMD EPYC)."]}}